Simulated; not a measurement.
{"material": "amorphous Zn₀.₆Y₀.₄O₁.₂ on monolayer WS₂", "family": "amorphous insulators on monolayer channels", "design": {"channel": "WS2", "host": "Zn", "guest": "Y", "share": 0.4, "nitrogen": 0}, "what": "one periodic stack of amorphous Zn₀.₆Y₀.₄O₁.₂ and monolayer WS₂, with two interfaces", "formula": "W12Y24Zn36H8O76S24", "method": "A stack is periodic, with one perfect trigonal prismatic sheet of 12 formula units between the two faces of a film of the insulator. The film was melted and quenched alone by the learned potential PET-MAD, with every mass set to 25 u, and four hydrogens on each face, which extra anions balance (two H₂O in an oxide). Restraints kept it within 21 Å, the anions apart, and each hydrogen on an anion near its face. That potential, with D3's dispersion, laid the sheet on the film and set the stack's height. Then r²SCAN+rVV10 relaxed its atoms for up to about eight steps at Γ, and r²SCAN at one other k-point lined up the sheet and the film's middle by the potentials at their atoms. The insulator's edges are medians over 6 cells of the glass alone, which PET-MAD quenched and r²SCAN relaxed. They are from PBE0 with 1/ε∞ of exact exchange, in one snapshot of PET-MAD's zero-point and 300 K vibrations. The sheet is cut from the 2H crystal, as r²SCAN+rVV10 relaxes that. Its edges are the free sheet's in HSE06, each moved as spin–orbit coupling moves r²SCAN's. The code is our DFT code, but for the crystal, the spin–orbit shifts and the glass's ε∞, which are VASP's.", "check_against_measurements": {"summary": "This method failed its check, against 20 barriers for holes by photoemission on MoS₂ and WS₂ of one or more layers. A change of insulator was 1.31 eV off (root mean square), where 0.5 was allowed and predicting no change gives 1.28. The values were 1.0 eV off, and the worst, one each of TiO₂ and ZnO, 2.5 eV. Three changes of channel on silica were 0.95 eV off, against 0.57. Six conduction edges by internal photoemission were from 0.4 eV too low to 1.4 eV too high. These figures are from before hydrogen was tethered to the anions in the melt. The channel's gap, which the barrier for electrons subtracts, is unchecked, as are the density, the permittivity and the bonds.", "properties": {}}, "caveats": ["The barriers rest on the dipoles of the film's faces, which the potential and the assumed amount of hydrogen set, and the standard errors leave that out. The potential feels no long-range field, and nothing keeps a film unpolarised. So a stack's barriers are for the film's middle, between faces whose own can differ by 2 eV. An insulator that is grown on a sheet may meet it quite differently, and its screening of the sheet's gap isn't included.", "A stack has a gap if r²SCAN gives it over 0.3 eV at its one k-point. The others are averaged in, and the mean is unsound if they are the majority.", "By our own rule, a cell is partly crystallised if its cations' strongest Bragg peak is over half a perfect crystal's. Glassy ones have 0.15 to 0.4 of it, and some lie between.", "The hybrid's gaps of these glasses can miss those of real films by about 2 eV either way. Silica's is 9.9 eV against a measured 8.9 (Afanas'ev and Stesmans, 2000).", "The quick quench leaves defects in some films, such as molecules of water, or silicon with under four anions."], "this_stack": {"electron_barrier_ev": 1.012, "hole_barrier_ev": 1.089, "r2scan_gap_at_one_k_point_ev": 2.036}, "mean_of_all_stacks": {"electron_barrier_ev": 1.341, "hole_barrier_ev": 0.764, "percent_with_a_gap": 100.0}, "partly_crystallised": false, "strongest_bragg_peak_of_the_cations": 0.243, "closest_pair_across_without_hydrogen": {"atoms": "S–Zn", "angstrom": 2.61}, "hydrogens_on_no_anion": 0, "oxygens_with_two_or_more_hydrogens": 0, "quench_ps": 15.0, "structure_from_learned_potential": {"lattice_angstrom": [[10.97, 0.0, 0.0], [-5.485, 9.5, 0.0], [0.0, 0.0, 25.938]], "sites_fractional": [["W", 0.1867, 0.6969, 0.0555], ["S", 0.8546, 0.3644, 0.9954], ["S", 0.8526, 0.364, 0.1161], ["W", 0.3526, 0.0302, 0.0543], ["S", 0.0196, 0.6979, 0.9958], ["S", 0.0193, 0.6953, 0.1152], ["W", 0.1862, 0.198, 0.0555], ["S", 0.8509, 0.867, 0.0009], ["S", 0.8549, 0.8643, 0.118], ["W", 0.3535, 0.5307, 0.056], ["S", 0.0172, 0.1958, 0.9964], ["S", 0.0233, 0.2001, 0.1176], ["W", 0.5197, 0.8639, 0.0567], ["S", 0.1862, 0.5293, 0.9957], ["S", 0.187, 0.5311, 0.1163], ["W", 0.5199, 0.3645, 0.0544], ["S", 0.1838, 0.0296, 0.9948], ["S", 0.1899, 0.034, 0.115], ["W", 0.6853, 0.696, 0.058], ["S", 0.3519, 0.3646, 0.9947], ["S", 0.3545, 0.3639, 0.1153], ["W", 0.8531, 0.0339, 0.0587], ["S", 0.5224, 0.6979, 0.9971], ["S", 0.5179, 0.6968, 0.1173], ["W", 0.6873, 0.1969, 0.0555], ["S", 0.3539, 0.8626, 0.9952], ["S", 0.352, 0.8656, 0.1158], ["W", 0.8525, 0.5303, 0.0556], ["S", 0.5209, 0.1975, 0.9941], ["S", 0.5202, 0.1972, 0.1133], ["W", 0.0212, 0.8646, 0.0566], ["S", 0.6879, 0.5343, 0.9954], ["S", 0.6847, 0.5266, 0.1162], ["W", 0.0202, 0.3635, 0.0565], ["S", 0.6872, 0.0293, 0.9965], ["S", 0.6839, 0.0319, 0.1175], ["O", 0.9915, 0.0156, 0.4078], ["O", 0.3902, 0.9001, 0.7736], ["O", 0.4071, 0.6989, 0.8933], ["O", 0.5079, 0.699, 0.7328], ["O", 0.4736, 0.9626, 0.6715], ["O", 0.6176, 0.4058, 0.4173], ["O", 0.238, 0.6195, 0.3616], ["Zn", 0.0289, 0.2095, 0.3993], ["Y", 0.9364, 0.7054, 0.3891], ["O", 0.4853, 0.4264, 0.3033], ["Y", 0.5173, 0.2207, 0.2945], ["O", 0.0861, 0.3256, 0.8787], ["Zn", 0.6802, 0.7898, 0.6932], ["Zn", 0.6129, 0.0396, 0.4012], ["Y", 0.6633, 0.5416, 0.4863], ["O", 0.6717, 0.519, 0.778], ["O", 0.673, 0.1874, 0.3465], ["O", 0.0855, 0.9016, 0.5416], ["O", 0.8937, 0.2319, 0.4378], ["O", 0.5653, 0.2802, 0.7027], ["Y", 0.2339, 0.4437, 0.5155], ["O", 0.5658, 0.01, 0.8578], ["Y", 0.1313, 0.0815, 0.4817], ["O", 0.8569, 0.9053, 0.7289], ["O", 0.0481, 0.0618, 0.8253], ["Zn", 0.2901, 0.2987, 0.3191], ["Zn", 0.5156, 0.7496, 0.3941], ["Zn", 0.8218, 0.9135, 0.4584], ["Zn", 0.5268, 0.3358, 0.838], ["O", 0.6983, 0.6846, 0.2242], ["O", 0.2049, 0.2375, 0.5515], ["Zn", 0.0479, 0.9591, 0.6971], ["Y", 0.8987, 0.8865, 0.5853], ["Y", 0.7885, 0.3436, 0.4159], ["Zn", 0.1255, 0.7509, 0.6608], ["Zn", 0.8709, 0.9047, 0.8038], ["O", 0.0152, 0.8496, 0.3242], ["O", 0.2132, 0.1447, 0.7152], ["Y", 0.7247, 0.6224, 0.8571], ["Zn", 0.1943, 0.0084, 0.3322], ["Zn", 0.512, 0.2816, 0.6316], ["O", 0.4658, 0.4913, 0.5253], ["O", 0.6785, 0.6071, 0.6758], ["O", 0.422, 0.407, 0.6471], ["O", 0.7999, 0.7295, 0.446], ["O", 0.1699, 0.1356, 0.2754], ["O", 0.16, 0.7119, 0.5905], ["Zn", 0.9385, 0.302, 0.6162], ["Y", 0.4929, 0.4659, 0.7298], ["O", 0.4282, 0.8726, 0.3922], ["O", 0.6941, 0.9188, 0.4102], ["Y", 0.6208, 0.0048, 0.6118], ["Zn", 0.9899, 0.2119, 0.8259], ["Zn", 0.9011, 0.1005, 0.7035], ["O", 0.667, 0.2207, 0.2386], ["Zn", 0.3391, 0.7569, 0.5466], ["O", 0.3956, 0.1731, 0.8021], ["O", 0.1937, 0.3132, 0.4474], ["O", 0.929, 0.5414, 0.2477], ["O", 0.4145, 0.2162, 0.217], ["Zn", 0.0277, 0.1798, 0.2666], ["Zn", 0.264, 0.9643, 0.5766], ["O", 0.3548, 0.6136, 0.5838], ["O", 0.6903, 0.7965, 0.8307], ["Zn", 0.4515, 0.2045, 0.4231], ["O", 0.4336, 0.9518, 0.5573], ["Y", 0.4987, 0.7985, 0.8177], ["Zn", 0.5696, 0.6235, 0.282], ["Zn", 0.408, 0.7936, 0.7086], ["Zn", 0.7612, 0.1562, 0.2845], ["Zn", 0.2481, 0.7368, 0.4218], ["O", 0.4921, 0.4774, 0.8656], ["O", 0.9555, 0.7673, 0.6499], ["Y", 0.8106, 0.8942, 0.3451], ["Y", 0.3789, 0.8122, 0.3097], ["O", 0.559, 0.7751, 0.3147], ["Zn", 0.8428, 0.3654, 0.2132], ["Zn", 0.8071, 0.5839, 0.6233], ["Zn", 0.5822, 0.5148, 0.369], ["O", 0.1462, 0.8629, 0.7236], ["Zn", 0.2717, 0.4692, 0.3928], ["O", 0.9859, 0.0539, 0.6434], ["Y", 0.2039, 0.2309, 0.6367], ["O", 0.9549, 0.5261, 0.741], ["O", 0.113, 0.3729, 0.6599], ["O", 0.3483, 0.991, 0.2896], ["O", 0.0881, 0.8665, 0.2148], ["Y", 0.8611, 0.6644, 0.7338], ["O", 0.2855, 0.389, 0.7765], ["Zn", 0.402, 0.0213, 0.8389], ["Y", 0.1553, 0.7466, 0.7928], ["O", 0.5939, 0.1601, 0.4493], ["Y", 0.7825, 0.3241, 0.7114], ["Y", 0.8969, 0.7098, 0.2575], ["Zn", 0.5346, 0.1241, 0.5179], ["Y", 0.5415, 0.5995, 0.6009], ["O", 0.7298, 0.1669, 0.5516], ["Zn", 0.892, 0.1935, 0.5097], ["O", 0.3514, 0.1355, 0.4887], ["Zn", 0.1939, 0.559, 0.6266], ["O", 0.8321, 0.4252, 0.6309], ["O", 0.8412, 0.0396, 0.2893], ["O", 0.3223, 0.1022, 0.6293], ["O", 0.7495, 0.6648, 0.3305], ["Y", 0.0588, 0.4876, 0.3055], ["O", 0.7545, 0.655, 0.5636], ["Y", 0.1353, 0.4554, 0.7422], ["O", 0.9079, 0.0204, 0.5188], ["O", 0.6734, 0.8371, 0.6197], ["Zn", 0.783, 0.3668, 0.5548], ["O", 0.9, 0.7993, 0.9033], ["O", 0.7931, 0.1646, 0.6623], ["O", 0.4681, 0.5663, 0.412], ["Zn", 0.2211, 0.1872, 0.7874], ["Y", 0.0469, 0.6826, 0.5147], ["Y", 0.3715, 0.0608, 0.7164], ["O", 0.9329, 0.238, 0.7583], ["O", 0.112, 0.7907, 0.4411], ["O", 0.2359, 0.6478, 0.2551], ["O", 0.9634, 0.3066, 0.2515], ["Y", 0.2914, 0.4762, 0.861], ["O", 0.3432, 0.1762, 0.3629], ["O", 0.843, 0.4901, 0.494], ["Zn", 0.3989, 0.2912, 0.5349], ["O", 0.9308, 0.515, 0.3656], ["O", 0.2475, 0.6112, 0.8051], ["O", 0.1363, 0.3322, 0.34], ["O", 0.2196, 0.8825, 0.8608], ["O", 0.9428, 0.7525, 0.808], ["Zn", 0.0689, 0.9145, 0.8655], ["O", 0.5761, 0.3102, 0.5612], ["O", 0.711, 0.4036, 0.8682], ["O", 0.2277, 0.6422, 0.4891], ["Zn", 0.2464, 0.0447, 0.2298], ["O", 0.2174, 0.6521, 0.6938], ["O", 0.0219, 0.371, 0.5508], ["H", 0.4807, 0.2066, 0.1953], ["H", 0.2019, 0.6557, 0.2219], ["H", 0.1006, 0.8265, 0.1836], ["H", 0.6718, 0.7173, 0.1943], ["H", 0.7189, 0.3532, 0.8971], ["H", 0.5939, 0.022, 0.8934], ["H", 0.3543, 0.7381, 0.9088], ["H", 0.8721, 0.8529, 0.9245]]}, "structure_after_r2scan": {"lattice_angstrom": [[10.97, 0.0, 0.0], [-5.485, 9.5, 0.0], [0.0, 0.0, 25.938]], "sites_fractional": [["W", 0.1987, 0.7251, 0.0549], ["S", 0.867, 0.3918, 0.9946], ["S", 0.8637, 0.3914, 0.1159], ["W", 0.3652, 0.059, 0.0544], ["S", 0.0323, 0.7265, 0.9945], ["S", 0.0305, 0.7224, 0.1145], ["W", 0.1986, 0.2263, 0.0558], ["S", 0.8646, 0.897, 0.999], ["S", 0.8674, 0.8931, 0.118], ["W", 0.3659, 0.5591, 0.0558], ["S", 0.0302, 0.2245, 0.9961], ["S", 0.0349, 0.2281, 0.1178], ["W", 0.5323, 0.8924, 0.0562], ["S", 0.1984, 0.5572, 0.9951], ["S", 0.1994, 0.5601, 0.1163], ["W", 0.5319, 0.3926, 0.0541], ["S", 0.1969, 0.0589, 0.9946], ["S", 0.2003, 0.0599, 0.1155], ["W", 0.699, 0.7259, 0.0573], ["S", 0.3634, 0.3925, 0.9944], ["S", 0.3671, 0.3923, 0.116], ["W", 0.8657, 0.0615, 0.0583], ["S", 0.5346, 0.7264, 0.9962], ["S", 0.5312, 0.7256, 0.1171], ["W", 0.6986, 0.2251, 0.0546], ["S", 0.3667, 0.8917, 0.9946], ["S", 0.364, 0.8928, 0.1159], ["W", 0.8646, 0.5582, 0.0545], ["S", 0.532, 0.2253, 0.9934], ["S", 0.533, 0.2263, 0.1135], ["W", 0.0325, 0.8925, 0.056], ["S", 0.699, 0.5622, 0.9945], ["S", 0.698, 0.5557, 0.1157], ["W", 0.0327, 0.3921, 0.0562], ["S", 0.7, 0.0577, 0.9955], ["S", 0.6966, 0.0605, 0.1172], ["O", 0.9881, 0.0081, 0.4079], ["O", 0.384, 0.8915, 0.7738], ["O", 0.3997, 0.6931, 0.893], ["O", 0.5048, 0.6931, 0.7345], ["O", 0.47, 0.9554, 0.672], ["O", 0.6166, 0.4004, 0.4169], ["O", 0.2358, 0.614, 0.3616], ["Zn", 0.0261, 0.2028, 0.3994], ["Y", 0.9332, 0.7009, 0.3892], ["O", 0.4861, 0.4222, 0.3023], ["Y", 0.5161, 0.2158, 0.2958], ["O", 0.077, 0.3232, 0.8773], ["Zn", 0.6752, 0.7802, 0.6934], ["Zn", 0.6111, 0.0334, 0.4009], ["Y", 0.6583, 0.532, 0.4867], ["O", 0.6666, 0.5102, 0.7798], ["O", 0.6715, 0.1814, 0.3455], ["O", 0.0809, 0.8929, 0.5418], ["O", 0.8873, 0.2215, 0.4372], ["O", 0.5597, 0.2716, 0.7036], ["Y", 0.2298, 0.4356, 0.516], ["O", 0.5656, 0.0089, 0.8544], ["Y", 0.1259, 0.073, 0.4822], ["O", 0.8531, 0.8951, 0.729], ["O", 0.0433, 0.0539, 0.8273], ["Zn", 0.2905, 0.2959, 0.3191], ["Zn", 0.5122, 0.7422, 0.3955], ["Zn", 0.819, 0.9049, 0.4584], ["Zn", 0.5226, 0.329, 0.839], ["O", 0.7027, 0.696, 0.2239], ["O", 0.2007, 0.2287, 0.552], ["Zn", 0.0433, 0.949, 0.6964], ["Y", 0.893, 0.8754, 0.5854], ["Y", 0.7869, 0.3381, 0.4161], ["Zn", 0.12, 0.7418, 0.6604], ["Zn", 0.8669, 0.8981, 0.8035], ["O", 0.014, 0.8467, 0.3245], ["O", 0.2079, 0.1351, 0.7158], ["Y", 0.7178, 0.6159, 0.8577], ["Zn", 0.1942, 0.0042, 0.332], ["Zn", 0.506, 0.2717, 0.632], ["O", 0.4609, 0.4824, 0.5253], ["O", 0.6729, 0.597, 0.6772], ["O", 0.4169, 0.397, 0.6478], ["O", 0.7991, 0.7213, 0.4479], ["O", 0.1718, 0.1337, 0.2744], ["O", 0.1516, 0.6983, 0.5907], ["Zn", 0.9334, 0.2857, 0.6154], ["Y", 0.4877, 0.453, 0.7304], ["O", 0.4264, 0.8653, 0.3924], ["O", 0.6908, 0.9109, 0.4105], ["Y", 0.6135, 0.9929, 0.6115], ["Zn", 0.9836, 0.2015, 0.8256], ["Zn", 0.8968, 0.0903, 0.7031], ["O", 0.6654, 0.2169, 0.2372], ["Zn", 0.3323, 0.746, 0.5477], ["O", 0.3921, 0.1674, 0.8024], ["O", 0.1898, 0.3063, 0.4474], ["O", 0.9341, 0.5462, 0.2473], ["O", 0.4192, 0.2082, 0.2158], ["Zn", 0.0283, 0.1785, 0.2687], ["Zn", 0.2612, 0.96, 0.5754], ["O", 0.3481, 0.602, 0.5847], ["O", 0.6882, 0.7936, 0.8331], ["Zn", 0.4485, 0.1987, 0.4235], ["O", 0.4275, 0.9421, 0.5572], ["Y", 0.4956, 0.7922, 0.8169], ["Zn", 0.5707, 0.6196, 0.2816], ["Zn", 0.4021, 0.784, 0.7084], ["Zn", 0.7608, 0.1511, 0.2833], ["Zn", 0.2453, 0.7318, 0.4224], ["O", 0.4868, 0.4723, 0.8658], ["O", 0.9492, 0.7567, 0.6506], ["Y", 0.8061, 0.89, 0.3446], ["Y", 0.3799, 0.8071, 0.3101], ["O", 0.5592, 0.7707, 0.3151], ["Zn", 0.8409, 0.367, 0.2161], ["Zn", 0.8014, 0.5734, 0.6239], ["Zn", 0.5801, 0.5096, 0.3688], ["O", 0.1398, 0.8521, 0.7239], ["Zn", 0.2673, 0.4632, 0.3935], ["O", 0.9812, 0.0442, 0.6432], ["Y", 0.1993, 0.2219, 0.6368], ["O", 0.9475, 0.5137, 0.7422], ["O", 0.1057, 0.3616, 0.6602], ["O", 0.3481, 0.9859, 0.2902], ["O", 0.0938, 0.8617, 0.2138], ["Y", 0.8554, 0.6542, 0.7345], ["O", 0.2792, 0.3801, 0.777], ["Zn", 0.3956, 0.013, 0.8386], ["Y", 0.1506, 0.7375, 0.7929], ["O", 0.591, 0.1537, 0.4488], ["Y", 0.7766, 0.3129, 0.7096], ["Y", 0.8982, 0.7122, 0.2578], ["Zn", 0.5304, 0.115, 0.5174], ["Y", 0.5357, 0.589, 0.6013], ["O", 0.7236, 0.1565, 0.5514], ["Zn", 0.8854, 0.1829, 0.5093], ["O", 0.3464, 0.126, 0.4885], ["Zn", 0.1844, 0.5478, 0.6266], ["O", 0.8275, 0.4149, 0.6308], ["O", 0.8397, 0.0321, 0.2867], ["O", 0.3167, 0.0923, 0.6301], ["O", 0.7487, 0.6617, 0.3308], ["Y", 0.0586, 0.4849, 0.306], ["O", 0.7492, 0.6443, 0.564], ["Y", 0.1276, 0.446, 0.742], ["O", 0.9039, 0.0113, 0.5192], ["O", 0.6681, 0.8262, 0.6196], ["Zn", 0.7779, 0.3566, 0.5552], ["O", 0.8907, 0.7954, 0.9067], ["O", 0.7869, 0.1523, 0.6616], ["O", 0.4645, 0.5586, 0.412], ["Zn", 0.2146, 0.1778, 0.7879], ["Y", 0.0412, 0.6743, 0.5145], ["Y", 0.3653, 0.0514, 0.7164], ["O", 0.9266, 0.227, 0.7579], ["O", 0.1084, 0.7849, 0.4414], ["O", 0.2395, 0.6409, 0.2556], ["O", 0.9607, 0.3039, 0.2521], ["Y", 0.2854, 0.4694, 0.8598], ["O", 0.3444, 0.1732, 0.3621], ["O", 0.8387, 0.4799, 0.4941], ["Zn", 0.3943, 0.2819, 0.535], ["O", 0.9281, 0.5098, 0.3653], ["O", 0.2437, 0.6037, 0.8045], ["O", 0.1334, 0.3252, 0.3396], ["O", 0.2138, 0.8734, 0.8616], ["O", 0.9364, 0.7435, 0.8094], ["Zn", 0.0594, 0.9005, 0.866], ["O", 0.5708, 0.3008, 0.5617], ["O", 0.6942, 0.397, 0.879], ["O", 0.2214, 0.6326, 0.4893], ["Zn", 0.2479, 0.0419, 0.2301], ["O", 0.2112, 0.6427, 0.6941], ["O", 0.0163, 0.3579, 0.5506], ["H", 0.4905, 0.193, 0.1998], ["H", 0.2187, 0.6327, 0.2193], ["H", 0.1303, 0.803, 0.2017], ["H", 0.694, 0.7652, 0.204], ["H", 0.7543, 0.3576, 0.8736], ["H", 0.6033, 0.0298, 0.8889], ["H", 0.34, 0.7301, 0.9036], ["H", 0.8533, 0.8564, 0.9143]]}, "definitions": "The barrier for holes is the channel's valence edge less the insulator's, and that for electrons is the insulator's conduction edge less the channel's. By our own rule, the glass's valence edge passes over one filled level for every 20 anions, which in oxides usually puts it 0.2 to 0.7 eV under the highest, and with nitrogen can put it further. Its conduction edge passes over up to as many empty levels that are spread over fewer than ten atoms.", "run_times": ["r²SCAN and HSE06 on the channel in our DFT code, 2 runs (3 to 12 atoms): 22 to 28 s each on 16 vCPUs (AMD EPYC, Intel Xeon).", "melt, quench and vibrations of the glass with PET-MAD, 6 runs (121 atoms): 2,053 to 3,051 s each on 4 vCPUs (AMD EPYC).", "r²SCAN relaxation of the glass in our DFT code, 6 runs (121 atoms): 161 to 612 s each on 16 vCPUs (AMD EPYC).", "levels of the glass in our DFT code, once with HSE06 and twice with dielectric-dependent PBE0, 6 runs (121 atoms): 383 to 697 s each on 16 vCPUs (AMD EPYC, Intel Xeon).", "melt and quench of the film with PET-MAD, 16 runs (144 atoms): 1,755 to 3,097 s each on 4 vCPUs (AMD EPYC, Intel Xeon).", "relaxation of the sheet on the film with PET-MAD and D3, 16 runs (180 atoms): 437 to 647 s each on 4 vCPUs (AMD EPYC, Intel Xeon).", "r²SCAN+rVV10 relaxation of the stack in our DFT code, 16 runs (180 atoms): 72 to 144 s each on 16 vCPUs (AMD EPYC, Intel Xeon)."]}